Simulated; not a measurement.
{"formula": "Sr3Ta6Si4O26", "space_group": "P-62m", "property": "electric field gradients and quadrupole couplings", "method": {"name": "r²SCAN", "program": "dft", "known_error": "In our tests on 74 crystals, 83 quadrupole couplings of various elements lay typically 10% from the measured ones, and within 25% four times in five, though small ones can be far off."}, "notes": ["The gradients are for atoms at rest. Vzz is the tensor's principal value of largest size. A coupling is the size of eQVzz/h, for the isotope's tabulated quadrupole moment Q (Stone, IAEA, INDC(NDS)-0833, 2021). A site's number counts its element's sites in the structure's order.", "Spin–orbit coupling is left out, which can move the gradients at and beside Ta. In our tests it moved some heavy elements' by next to nothing, and Bi's in Bi₂Se₃ by over half.", "The remaining notes are on the crystal's structure and ground state.", "In a wide-gap oxide of Ti, V, Nb, Ta, Mo or W, the gap in r²SCAN is typically 0 to 15% below the measured edge of absorption, by our tests."], "structure": {"cell": {"a": 8.932, "c": 7.633}, "sites": [["Sr", "3f", 0.3993, 0, 0], ["Ta", "6i", 0.7616, 0, 0.255], ["Si", "4h", "1/3", "2/3", 0.2891], ["O", "2d", "1/3", "2/3", 0.5], ["O", "3f", 0.7848, 0, 0], ["O", "3g", 0.713, 0, 0.5], ["O", "6i", 0.187, 0, 0.2713], ["O", "12l", 0.1774, 0.6868, 0.2061]], "relaxed_in": "r²SCAN", "starting_structure": "a measured one from the Crystallography Open Database"}, "values": {"sites": {"Sr": {"Vzz_1e21_V_per_m2": -1.32, "asymmetry": 0.27, "isotope": "87Sr", "quadrupole_coupling_size_MHz": 9.76, "highest_NQR_line_MHz": 1.62}, "Ta": {"Vzz_1e21_V_per_m2": -22.1, "asymmetry": 0.2, "isotope": "181Ta", "quadrupole_coupling_size_MHz": 1695, "highest_NQR_line_MHz": 362}, "Si": {"Vzz_1e21_V_per_m2": 0.29, "asymmetry": 0.0}, "O1": {"Vzz_1e21_V_per_m2": 9.99, "asymmetry": 0.0, "Vzz_axis": "along c (towards a neighbouring Si)", "isotope": "17O", "quadrupole_coupling_size_MHz": 6.18, "highest_NQR_line_MHz": 1.85}, "O2": {"Vzz_1e21_V_per_m2": -1.61, "asymmetry": 0.37, "Vzz_axis": "at right angles to c", "isotope": "17O", "quadrupole_coupling_size_MHz": 0.994, "highest_NQR_line_MHz": 0.291}, "O3": {"Vzz_1e21_V_per_m2": 0.53, "asymmetry": 0.36, "Vzz_axis": "along c", "isotope": "17O", "quadrupole_coupling_size_MHz": 0.329, "highest_NQR_line_MHz": 0.096}, "O4": {"Vzz_1e21_V_per_m2": -2.26, "asymmetry": 0.43, "Vzz_axis": "at 80° to its shortest bond (to Ta)", "isotope": "17O", "quadrupole_coupling_size_MHz": 1.4, "highest_NQR_line_MHz": 0.407}, "O5": {"Vzz_1e21_V_per_m2": 5.22, "asymmetry": 0.21, "Vzz_axis": "towards a neighbouring Si", "isotope": "17O", "quadrupole_coupling_size_MHz": 3.23, "highest_NQR_line_MHz": 0.961}}}, "ground_state": {"method": "r²SCAN", "program": "dft", "energy_above_hull_meV_per_atom": 5, "magnetic_order": "none"}, "notes_on_the_results": {"notes": ["By Löwdin's projections, O1's p orbital along the axis of Vzz holds 1.59 electrons, and the two across it 1.82 each on average; O4's p orbital along the axis of Vzz holds 1.69 electrons, and the two across it 1.63 each on average; O5's p orbital along the axis of Vzz holds 1.62 electrons, and the two across it 1.75 each on average. These counts move charge from anions to cations, so they compare only between sites with like neighbours, and to about 0.03 electron. In our tests such counts followed large changes of a gradient, but not always those of about 10%."]}, "run_times": {"this_property": ["r²SCAN single point with electric field gradients (39 atoms, 5×5×5 k-mesh): 15 s on 16 vCPUs (AMD EPYC).", "r²SCAN single point (39 atoms, 5×5×5 k-mesh): 27 s on 16 vCPUs (AMD EPYC).", "Together these used 11 vCPU-minutes."]}}